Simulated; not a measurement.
{"formula": "Ni2CoS4", "space_group": "Fd-3m", "property": "magnetic moments under pressure", "method": {"name": "r²SCAN, from cells of slightly less and more volume with the shape and atoms relaxed, at 0 K", "program": "dft", "known_error": "In our tests of r²SCAN on three strongly magnetic metals, the net moment's fall with pressure was within 12% of the measured one in two of them, but three times too small in YFe₂, and in 29 crystals whose d ln m/d ln V was 1 or more, another meta-GGA found no magnetic order in half, and typically differed by a factor of two in the rest."}, "notes": ["The remaining notes are on the crystal's structure and ground state.", "A real form can lie above another if it is made at high pressure or temperature. DFT can also misrank two forms, as r²SCAN puts rutile above anatase, and hcp Co above bcc.", "Without a U, r²SCAN can turn an insulating sulfide or selenide with moments into a metal, as r²SCAN did GaV₄S₈ in our tests, though most such metals had no gap in HSE06 either.", "r²SCAN can give a metal moments that are too large, or that the real one lacks, and can choose the wrong order."], "caution": "The crystal's structure or ground state is in some doubt; see the notes after the results.", "structure": {"origin_choice": 2, "cell": {"a": 9.505}, "sites": [["Ni", "16c", 0, 0, 0], ["Co", "8b", 0.375, 0.375, 0.375], ["S", "32e", 0.242, 0.242, 0.242]], "relaxed_in": "r²SCAN", "starting_structure": "a calculated one from the Materials Project"}, "values": {"log_moment_slope_with_log_volume": 2.38, "hydrostatic_bulk_modulus_GPa": 87.3}, "ground_state": {"method": "r²SCAN", "program": "dft", "energy_above_hull_meV_per_atom": 38, "magnetic_order": "ferrimagnetic"}, "notes_on_the_results": {"notes": ["With 2% less and more volume (steps of 0.02 in ln V), and the shape and atoms relaxed, in the same magnetic order, the pressure changes by +1.79 and −1.70 GPa, which is a bulk modulus of 87.3 GPa.", "The integral of the spin density's size, which is 0.55 μB per atom, changes by −5.07% when squeezed and by +4.47% when stretched, so d ln m/d ln V is 2.38. The net moment changes by −0.050 and +0.045 μB per formula unit.", "The remaining notes are on the crystal's structure and ground state.", "The crystal lies 38 meV per atom above another structure of this formula, one from the Materials Project in space group Imma."]}, "run_times": {"this_property": ["r²SCAN relaxation in a fixed cell, 3 runs (14 atoms, 432 k-points, spin-polarised, 3 steps): 11 to 21 s each on 16 vCPUs (AMD EPYC), summing to 48 s."]}}